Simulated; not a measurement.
{"formula": "Ba7Bi4O", "space_group": "C2/m", "property": "band gap", "method": {"name": "HSE06, without phonons or spin–orbit coupling, but for the values that name the coupling", "program": "dft", "known_error": "In our tests on 56 compounds of Tl, Pb or Bi, HSE06 without spin–orbit coupling missed the measured gap by 0.5 eV on average, and was usually too wide."}, "notes": ["HSE06's band edges were sought on its k-mesh, at points where the ground state's bands lie at or near their edges, and where its own levels pointed to a narrower gap. So a place that symmetry doesn't fix is usually taken from those bands, and is only rough.", "The change that spin–orbit coupling makes to the gap is from HSE06 made self-consistent with it.", "In our tests on 16 gaps under 4 eV, HSE06 with the coupling was 0.2 eV narrower than measured on average, and it can be 1 eV narrower in an ionic crystal.", "Coordinates of k are in the reciprocal axes of the conventional cell."], "values": {"band_gap_eV": 1.33, "gap_type": "indirect", "valence_top_at": "near k = (0, 0.18, 0)", "conduction_bottom_at": "Γ", "least_direct_gap_eV": 1.38, "least_direct_gap_at": "Γ", "band_gap_with_spin_orbit_eV": 1.08, "gap_type_with_spin_orbit": "indirect, but nearly direct", "least_direct_gap_with_spin_orbit_eV": 1.11}, "structure": {"cell": {"a": 18.306, "b": 5.809, "c": 12.492, "beta": 127.83}, "sites": [["Ba", "2a", 0, 0, 0], ["Ba", "4i", 0.1411, 0, 0.5367], ["Ba", "4i", 0.2907, 0, 0.1395], ["Ba", "4i", 0.4318, 0, 0.7636], ["Bi", "4i", 0.0806, 0, 0.7864], ["Bi", "4i", 0.2215, 0, 0.3361], ["O", "2b", 0, 0.5, 0]], "relaxed_in": "r²SCAN+rVV10", "starting_structure": "a calculated one from the Alexandria database"}, "ground_state": {"method": "r²SCAN+rVV10", "program": "dft", "energy_above_hull_meV_per_atom": 110, "band_gap_eV": 1.14, "band_gap_with_spin_orbit_eV": 0.92, "magnetic_order": "none"}, "notes_on_the_results": {"notes": ["At their nearest, the two edges' k-points lie 0.20 Å⁻¹ apart."]}, "run_times": {"this_property": ["HSE06 single point with band energies (12 atoms, 36 k-points, bands at 4 k-points): 33 s on 32 vCPUs (AMD EPYC).", "HSE06 single point with band energies (12 atoms, 12 k-points, bands at 2 k-points): 21 s on 16 vCPUs (AMD EPYC).", "HSE06+SOC single point with band energies (12 atoms, 12 k-points, bands at 2 k-points): 97 s on 32 vCPUs (AMD EPYC).", "Together these used 75 vCPU-minutes."]}}